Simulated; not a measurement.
{"formula": "Ca2V2O7(O2)", "space_group": "C2/c", "property": "a calculation that gave no result", "of": {"calculation": "magnetocrystalline anisotropy", "settings": {"functional": "r2SCAN", "self-consistent": false}}, "method": {"name": "magnetocrystalline anisotropy, for the crystal as relaxed in r²SCAN", "program": "dft"}, "notes": ["The remaining notes are on the crystal's structure and ground state.", "Where the moments lie on non-metals, the gap in r²SCAN can be far narrower than a hybrid functional's.", "r²SCAN can choose the wrong magnetic order, or give one to a crystal that really has none."], "caution": "The crystal's structure or ground state is in some doubt; see the notes after the results.", "structure": {"cell": {"a": 15.507, "b": 6.539, "c": 8.465, "beta": 114.43}, "sites": [["Ca", "8f", 0.2262, 0.0899, 0.298], ["V", "8f", 0.1206, 0.3845, 0.8524], ["O", "4e", 0, 0.5373, 0.25], ["O", "8f", 0.0368, 0.0988, 0.314], ["O", "8f", 0.1459, 0.2813, 0.0459], ["O", "8f", 0.1484, 0.2214, 0.7256], ["O", "8f", 0.2002, 0.4194, 0.3922]], "relaxed_in": "r²SCAN", "starting_structure": "a calculated one from the Alexandria database"}, "ground_state": {"method": "r²SCAN", "program": "dft", "energy_above_hull_meV_per_atom": 33, "magnetic_order": "antiferromagnetic", "kind_of_order_is_decided_in_this_method": false}, "notes_on_the_results": {"notes": ["The anisotropy is not settled, since second variation couldn't be solved, and self-consistent runs alone aren't made for an order of so low a symmetry. The finest k-mesh has 30 points, with a smearing of 0.05 eV.", "The remaining notes are on the crystal's structure and ground state.", "The magnetic order is undecided, since the lowest states are too close to rank with confidence.", "The gap depends on the order: in r²SCAN and on the same k-points, another state, with a net moment of 2.0 μB per formula unit, has a gap that is 0.05 eV narrower."]}, "run_times": {"this_calculation": ["r²SCAN single point with force-theorem magnetic anisotropy, stopped by an error (26 atoms, 30 k-points, spin-polarised): 68 s on 16 vCPUs (AMD EPYC).", "r²SCAN single point (26 atoms, 30 k-points, spin-polarised): 16 s on 16 vCPUs (AMD EPYC).", "pymatgen, Ewald sums of magnetic dipoles: 1 s on 4 vCPUs (Intel Xeon).", "Together these used 22 vCPU-minutes."]}}